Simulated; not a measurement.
{"formula": "Ba2Co(AsO4)2", "space_group": "P-1", "property": "Bader charges", "method": {"name": "r²SCAN+U (U = 2.3 eV on Co), with Bader's analysis of the density", "program": "our DFT code", "known_error": "In our tests on over 100 crystals, our DFT code's and VASP's mean charges of an element differed by 0.01 e in the median, and by about 0.3 e at most, in perchlorates, where our DFT code's match a calculation with all the electrons."}, "notes": ["A Bader charge is not an oxidation state: in a salt it's usually smaller, and in an alloy it also counts how the atoms share the space.", "Our own script averages the atoms' charges, and gives any maximum of the density on a bond between two like atoms of a non-metal or metalloid to those atoms.", "The remaining notes are on the crystal's structure and ground state.", "In our tests on oxides, the gap in r²SCAN with a U missed measured ones by 0.5 eV on average, and was about as often too wide as too narrow.", "r²SCAN+U can choose the wrong magnetic order, or give one to a crystal that really has none."], "caution": "The crystal's structure or ground state is in some doubt; see the notes after the results.", "structure": {"cell": {"a": 4.861, "b": 5.601, "c": 7.959, "alpha": 92.07, "beta": 85.92, "gamma": 82.98}, "sites": [["Ba", "2i", 0.2026, 0.3933, 0.7264], ["Co", "1a", 0, 0, 0], ["As", "2i", 0.3593, 0.1503, 0.2229], ["O", "2i", 0.2038, 0.2891, 0.0597], ["O", "2i", 0.2548, 0.8726, 0.2163], ["O", "2i", 0.2625, 0.3307, 0.3955], ["O", "2i", 0.2888, 0.8769, 0.8018]], "relaxed_in": "r²SCAN+U (U = 2.3 eV on Co)", "starting_structure": "a calculated one from the Open Quantum Materials Database"}, "values": {"mean_charges_e": {"Ba": 1.68, "Co": 1.39, "As": 2.77, "O": -1.29}, "mean_basin_volumes_Å3": {"Ba": 25.1, "Co": 9.6, "As": 7.9, "O": 16.8}}, "ground_state": {"method": "r²SCAN+U", "program": "our DFT code", "energy_above_hull_meV_per_atom": 37, "magnetic_order": "antiferromagnetic"}, "notes_on_the_results": {"notes": ["The remaining notes are on the crystal's structure and ground state.", "The crystal's relaxation moved far from the starting structure."]}, "run_times": {"this_property": ["Our DFT code, r²SCAN+U single point with Bader charges (26 atoms, 96 k-points, spin-polarised): 93 s on 16 vCPUs (AMD EPYC)."]}}